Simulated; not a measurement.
{"series": "A molecule breaks one of a surface atom's bonds (the etchant: HF; the proton's relay: none; the surface: amorphous Si₃N₄ with 4.3 NH₂ and 4.3 NH per nm²; the site: 2; the atom's end groups: F; the atom's bonds to the solid: 3; the kind of bond: one to the solid)", "what_changes": "the bond", "about": "These values are gathered from the members' own records, and the series may have further members that aren't given here. A pair of members is compared in the methods that have both. The methods disagree on it if two put it in opposite orders, each by more than any stated margin, and it's otherwise too close to tell if one is within that margin. Signs are counted likewise. A percentage is null where the mean size is within the margin. Agreement between methods doesn't show that they're right.", "quantities": [{"quantity": "the adsorption energy, in eV", "methods_and_checks": ["Plane-wave PAW DFT on slabs in VASP 6.6.1, with no zero-point terms. A learned potential proposed the structures, r²SCAN+rVV10 converged them, and any other method is a single point on those. Where 17 saddles from the same search were set against experiments, mostly for small molecules on silicon and metals, r²SCAN+rVV10's energy from the gas was off by 0.38 eV on average (70% of their mean size), and too low in 16. Against seven measured activation energies of eliminations from silanes, halodisilanes and germanes in the gas, r²SCAN+rVV10 with zero-point terms was off by 0.18 eV on average (8%), and missed our mark on the changes between like reactions (0.28 eV off, or about 100% of their mean size). On those molecules ωB97M-V (7%) and CCSD(T) (5%) met our marks. The highest step of one atom's removal didn't predict the measured activation energies of eight whole etches of Si and SiO₂, and missed our mark. Three of those, all by halogens or their atoms, had a stage for which no path to a stable product was found, and the other five were off by 0.8 eV on average (about 80%). These checks, and any counts of repeated searches, are from calculations in our DFT code, another code. The quickest 26 of 28 steps that were searched afresh in both codes had the same sort of outcome, though in one a search found only a part of the path. Their r²SCAN+rVV10 barriers and other energies differed by a mean 0.018 eV (under 2%), and by at most 0.05 eV but for two reaction energies (0.13 and 0.28 eV), whose searches probably found different products. The other 2 weren't compared. RPBE has no dispersion term, so can put a state that dispersion binds, as it does a large adsorbed molecule, far too high. The methods' agreement is therefore also counted without it."], "members": [{"member": "to *N (a back bond)", "note": "Its own record lists a doubt. In its adsorbed complex a proton is shared or has passed to a base.", "r²SCAN+rVV10": -0.78, "HSE06-D3(BJ)": -0.71, "rev-vdW-DF2": -0.78, "RPBE": -0.4}, {"member": "to *NH (a back bond)", "note": "Its own record lists a doubt. In its adsorbed complex a proton is shared or has passed to a base.", "r²SCAN+rVV10": -0.78, "HSE06-D3(BJ)": -0.71, "rev-vdW-DF2": -0.78, "RPBE": -0.4}], "agreement": {"margin": 0.03, "all methods but RPBE": {"on_each_member's_sign": {"agree": 2, "disagree": 0}, "on_each_pair's_order": {"agree": 0, "disagree": 0, "too_close_to_tell": 1}}, "all methods": {"on_each_member's_sign": {"agree": 2, "disagree": 0}, "on_each_pair's_order": {"agree": 0, "disagree": 0, "too_close_to_tell": 1}}, "HSE06-D3(BJ) against r²SCAN+rVV10": {"on_each_member's_sign": {"agree": 2, "disagree": 0}, "on_each_pair's_order": {"agree": 0, "disagree": 0, "too_close_to_tell": 1}, "mean_difference": 0.07, "mean_absolute_difference_as_percent_of_the_mean_size": 9.0, "mean_absolute_difference_in_changes_between_members_as_percent_of_their_mean_size": null}, "rev-vdW-DF2 against r²SCAN+rVV10": {"on_each_member's_sign": {"agree": 2, "disagree": 0}, "on_each_pair's_order": {"agree": 0, "disagree": 0, "too_close_to_tell": 1}, "mean_difference": 0.0, "mean_absolute_difference_as_percent_of_the_mean_size": 0.0, "mean_absolute_difference_in_changes_between_members_as_percent_of_their_mean_size": null}, "RPBE against r²SCAN+rVV10": {"on_each_member's_sign": {"agree": 2, "disagree": 0}, "on_each_pair's_order": {"agree": 0, "disagree": 0, "too_close_to_tell": 1}, "mean_difference": 0.38, "mean_absolute_difference_as_percent_of_the_mean_size": 48.7, "mean_absolute_difference_in_changes_between_members_as_percent_of_their_mean_size": null}}}]}